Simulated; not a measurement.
{"formula": "V2CoIr2CuAl2", "space_group": "P-4m2", "property": "magnetocrystalline anisotropy and orbital moments", "method": {"name": "r²SCAN with spin–orbit coupling, in the projected form, by second variation, summed by tetrahedra", "program": "dft", "known_error": "On 20 ferromagnetic metals in our tests, given their measured structures and orders, it had the measured easy direction for 16 and the anisotropy constant within a factor of two for 10, but another order can reverse its sign. r²SCAN has no unique form for spins that can tilt. On 60 random magnets with small cells, in the DFT code but with smearing, older PAW data and coarser k-meshes, the spin–orbit part in its multicollinear form, which we trust less, differed from the projected form's by a median of 21%, and had the other sign for 6. In the projected form, second variation came within 10% of self-consistent runs for 56 of the 58 of those that had both."}, "notes": ["The anisotropy field is 2K/M, the magnetic hardness is √(K/μ₀M²), and the bound on the energy product is for a coercivity as large as that field.", "With so heavy an element, second variation can be a third off a self-consistent result.", "The anisotropy is for 0 K, and includes the dipolar energy. We haven't tested the orbital moments against measurements.", "An element's sites are numbered as they come in the structure.", "The remaining notes are on the crystal's structure and ground state.", "r²SCAN puts the magnetic metals Cr, Fe and Co too low in energy beside many of their compounds, so one that has been made can seem unstable, most of all where that element is among its competing phases.", "r²SCAN can give a metal moments that are too large, or that the real one lacks, and can choose the wrong order."], "values": {"anisotropy_constant_MJ_per_m3": 0.6, "anisotropy_energy_meV_per_magnetic_atom": 0.4, "easy_axis": "c", "direction_is_clear_of_the_k_point_error": true, "anisotropy_field_T": 5.8, "magnetic_hardness_parameter": 3.31, "bound_on_the_energy_product_kJ_per_m3": 14, "spin_magnetisation_T": 0.26, "orbital_moments_μB": {"spins along c": {"V": -0.007, "Co": 0.027, "Ir1": -0.006, "Ir2": 0.019}, "spins along a": {"V": -0.006, "Co": 0.026, "Ir1": -0.01, "Ir2": 0.014}}}, "structure": {"cell": {"a": 4.198, "c": 5.951}, "sites": [["V", "2g", 0, 0.5, 0.2459], ["Co", "1a", 0, 0, 0], ["Ir", "1b", 0.5, 0.5, 0], ["Ir", "1d", 0, 0, 0.5], ["Cu", "1c", 0.5, 0.5, 0.5], ["Al", "2g", 0, 0.5, 0.7498]], "relaxed_in": "r²SCAN", "starting_structure": "a calculated one from the Open Quantum Materials Database"}, "ground_state": {"method": "r²SCAN", "program": "dft", "energy_above_hull_meV_per_atom": 55, "magnetic_order": "ferromagnetic"}, "notes_on_the_results": {"notes": ["Spin–orbit coupling is added to the collinear state by second variation. In r²SCAN the spin moments within atomic spheres are V 0.40, Co 1.66 μB. The magnetic atoms are taken to be those of Co.", "The easy axis is c. Spins at right angles to it, along a, cost 0.395 meV per magnetic atom more, so K = 0.60 MJ/m³, to within about 0.05 from the k-points and how they are summed.", "In meV per magnetic atom, the energy along a less that along c is made of +0.339 from spin–orbit coupling in second variation with smearing, +0.061 from removing the smearing and −0.005 from the dipolar fields between the atoms (without a sample's shape). Half the change in each element's spin–orbit energy is V −0.014, Co −0.010, Ir +0.372, Cu −0.018, Al +0.002. That splits what two elements cause together equally between them, and would add up to the first part if second order were exact.", "Orbital moments are means over a site's atoms, projected on orthogonalised (Löwdin) atomic orbitals, in second variation, and positive where parallel to the atom's spin.", "The dipolar part is summed over the spin density of the run without spin–orbit coupling. It leaves out each atom's field on itself, taking an atom to be all the points that lie nearest to it.", "In its projected form, r²SCAN sees the spin density only along the direction that is being tested, so a tilt of the spins away from that direction has no exchange field.", "The finest k-mesh has 15,309 points. The directions' energies are summed on it by tetrahedra, which have no smearing but converge more slowly with the k-mesh. The density, the spin and orbital moments and the elements' shares have a Gaussian smearing of 0.1 eV. The PAW data and the cutoff, of 627 eV, are the defaults of the DFT code."]}, "run_times": {"this_property": ["r²SCAN single point (8 atoms, 567 k-points, spin-polarised): 41 s on 4 vCPUs (Intel Xeon).", "NumPy and SciPy, dipolar sum over the spin density: 5 s on 4 vCPUs (Intel Xeon).", "r²SCAN single point with force-theorem magnetic anisotropy, continued from the converged state, 2 runs (8 atoms, 567 k-points, spin-polarised): 6.5 min (4,536-point k-mesh for the non-self-consistent bands) and 15 min (15,309-point k-mesh for the non-self-consistent bands) on 4 vCPUs (Intel Xeon).", "Together these used 90 vCPU-minutes."]}}